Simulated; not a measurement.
{"formula": "Ag3Rh(PO4)2", "space_group": "C2/m", "property": "Seebeck coefficient against doping and temperature", "of": {"carriers": "electrons"}, "method": {"name": "Boltzmann equation at a constant relaxation time, on HSE06's bands with spin–orbit coupling, as our own script fitted them to its levels and r²SCAN's", "program": "The DFT code and BoltzTraP2 26.3.1", "known_error": "In our only tests with gaps over 1 eV in r²SCAN, on three oxides and TiCoSb, whose gaps reach 2.2 eV, it fell short of all 14 measured coefficients, typically by a third."}, "notes": ["BoltzTraP2 interpolated the bands from 335 k-points that symmetry leaves distinct, and misses further points near the edges by about 1 meV.", "Each mass is that of one parabolic band with as many electrons and the same conductivity or Seebeck coefficient.", "The values without an axis are for grains of all orientations side by side. In so low a symmetry the axes are the conductivity's principal ones, which are found anew at each doping and temperature.", "While one sign of carrier conducts, the coefficient depends on how the relaxation time changes with energy, and not on its length. The second set of values has scattering in proportion to the density of states, which in doped crystals missed measurements by more, nearly always falling short, and sometimes had the wrong sign.", "Doping only moves the Fermi level in the static crystal's bands, which is crude at 10²¹ per cm³. Phonon drag and polarons are left out, and whether the crystal can be so doped or so heated isn't calculated.", "The remaining notes are on the crystal's structure and ground state.", "r²SCAN puts Cu's and Ag's filled d levels too high, so such a compound's gap is typically 0.8 to 1.5 eV too narrow, and can close."], "caution": "Some of these results are doubtful; see the notes after them.", "structure": {"cell": {"a": 8.481, "b": 5.378, "c": 7.307, "beta": 93.42}, "sites": [["Ag", "2a", 0, 0, 0], ["Ag", "4i", 0.3262, 0, 0.826], ["Rh", "2c", 0, 0, 0.5], ["P", "4i", 0.3409, 0, 0.3074], ["O", "4i", 0.238, 0, 0.4714], ["O", "4i", 0.2447, 0, 0.1229], ["O", "8j", 0.0481, 0.2673, 0.6936]], "relaxed_in": "r²SCAN", "starting_structure": "a guess, made by putting other elements into another crystal's structure, and relaxing or resizing it with learned potentials"}, "values": {"net_doping_per_cm3": [1e+18, 1e+19, 1e+20, 1e+21], "seebeck_coefficient_microvolt_per_K": {"300 K": [-418, -227, -84, -69], "600 K": [-541, -347, -186, -110], "900 K": [-646, -450, -270, -138]}, "seebeck_coefficient_with_scattering_by_density_of_states_microvolt_per_K": {"300 K": [-363, -176, -39, 28], "600 K": [-456, -261, -85, 30], "900 K": [-527, -330, -143, 0]}, "seebeck_coefficient_by_axis_microvolt_per_K": {"best conducting": {"300 K": [-420, -228, -86, -90], "600 K": [-538, -343, -179, -136], "900 K": [-684, -488, -308, -162]}, "second": {"300 K": [-420, -229, -90, -54], "600 K": [-564, -371, -218, -88], "900 K": [-630, -434, -252, -114]}, "third": {"300 K": [-414, -223, -73, -40], "600 K": [-517, -322, -152, -76], "900 K": [-607, -410, -229, -113]}}, "conductivity_over_relaxation_time_1e18_per_ohm_m_s": {"300 K": [0.049, 0.48, 4.4, 26], "600 K": [0.042, 0.41, 3.7, 24], "900 K": [0.031, 0.31, 2.9, 20]}, "conductivity_over_relaxation_time_by_axis_1e18_per_ohm_m_s": {"best conducting": {"300 K": [0.059, 0.59, 5.4, 37], "600 K": [0.051, 0.5, 4.5, 35], "900 K": [0.037, 0.37, 3.6, 31]}, "second": {"300 K": [0.046, 0.46, 4.2, 30], "600 K": [0.042, 0.42, 4.0, 26], "900 K": [0.036, 0.36, 3.3, 21]}, "third": {"300 K": [0.041, 0.41, 3.4, 11], "600 K": [0.032, 0.32, 2.6, 10], "900 K": [0.021, 0.2, 1.8, 9.2]}}, "fermi_level_above_the_conduction_band_bottom_eV": {"300 K": [-0.06, 0.01, 0.13, 0.31], "600 K": [-0.19, -0.06, 0.08, 0.28], "900 K": [-0.36, -0.18, 0.01, 0.24]}, "conductivity_mass_in_electron_masses": {"300 K": [0.58, 0.58, 0.65, 1.1], "600 K": [0.67, 0.68, 0.76, 1.2], "900 K": [0.9, 0.91, 0.98, 1.4]}, "seebeck_mass_in_electron_masses": {"300 K": [0.56, 0.56, 0.63, 2.4], "600 K": [0.72, 0.74, 0.92, 2.0], "900 K": [1.1, 1.1, 1.2, 1.8]}, "highest_power_factor_over_relaxation_time_1e10_W_per_m_K2_s": {"300 K": 12, "600 K": 28, "900 K": 39}, "doping_at_that_power_factor_per_cm3": {"300 K": 1e+21, "600 K": 1e+21, "900 K": 1e+21}, "seebeck_coefficient_at_that_power_factor_microvolt_per_K": {"300 K": -69, "600 K": -110, "900 K": -140}, "with_a_coefficient_of_at_least_100_microvolt_per_K": {"highest_power_factor_over_relaxation_time_1e10_W_per_m_K2_s": {"300 K": 3.1}, "doping_at_that_power_factor_per_cm3": {"300 K": 4e+19}, "seebeck_coefficient_at_that_power_factor_microvolt_per_K": {"300 K": -122}}, "gap_of_these_bands_eV": 2.96}, "ground_state": {"method": "r²SCAN", "program": "dft", "energy_above_hull_meV_per_atom": 2, "magnetic_order": "none"}, "notes_on_the_results": {"notes": ["The bands are r²SCAN's, corrected by a fit to HSE06's own levels at 41 k-points. Near the edges the fit misses a point that is left out of it by about 5 meV, on average.", "The bands have a gap of 2.96 eV, against a gap of 1.58 eV in r²SCAN with spin–orbit coupling.", "Within 0.3 eV of their bottom, the conduction bands have minima at Γ (one valley) and at a point near k = (0, 0.43, 0.5) (2 valleys, 0.24 eV higher). Here k is in the reciprocal axes of the conventional cell. Valleys with a barrier of under 15 meV between them count as one.", "The highest power factor is sought among the dopings of 10¹⁷ to 10²¹ per cm³ that give the coefficient the carriers' own sign, and leave the Fermi level within 0.5 eV of the gap. At 300 and 600 K it is still rising at one of those limits. At 300 K its coefficient is under 100 μV/K in size, so the carriers' own conduction of heat would leave a poor thermoelectric."]}, "run_times": {"this_property": ["r²SCAN+SOC single point with band energies, 8 runs (14 atoms, 64 k-points): from 7 s (bands at 11 k-points) to 28 s (bands at 82 k-points) on 16 vCPUs (AMD EPYC), summing to 2.2 min.", "Gaussian-process model of a hybrid's correction to the bands, 3 runs: 2 s each on 4 vCPUs (AMD EPYC), summing to 6 s.", "HSE06+SOC single point with band energies, 2 runs (14 atoms, 24 k-points, light settings): 54 s (bands at 18 k-points) and 67 s (bands at 12 k-points) on 16 vCPUs (AMD EPYC).", "BoltzTraP2, band interpolation and Boltzmann transport (14 atoms, 9 bands, 335 irreducible k-points): 8 s on 4 vCPUs (AMD EPYC).", "BoltzTraP2, band interpolation and search for valleys (14 atoms, 9 bands, 335 irreducible k-points): 5 s on 4 vCPUs (AMD EPYC).", "Together these used 70 vCPU-minutes."]}}